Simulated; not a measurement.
{"formula": "AgTi2Te4", "space_group": "P-1", "property": "plasma frequency and Fermi velocity", "method": {"name": "r²SCAN+rVV10", "program": "The DFT code and BoltzTraP2 26.3.1", "known_error": "In our tests on 28 metals, its plasma frequencies missed the measured ones by 13% in the median and were mostly too high, most of all in the magnets Fe and FeSn, at 1.7 and 2.6 times the measured."}, "notes": ["BoltzTraP2 interpolated the bands from 868 irreducible k-points. The sums over the Fermi surface are at 300 K, without spin–orbit coupling. The plasma frequency is Drude's, unscreened. All electrons are taken to have one mean free path λ, which isn't calculated. Correlations that make electrons heavier are left out.", "These are the figures of the magnetic order that is given, and can change much with that order.", "The remaining notes are on the crystal's structure and ground state.", "r²SCAN+rVV10 can give a metal moments that are too large, or that the real one lacks, and can choose the wrong order."], "caution": "Some of these results are doubtful; see the notes after them.", "structure": {"cell": {"a": 3.911, "b": 6.883, "c": 7.724, "alpha": 115.5, "beta": 103.18, "gamma": 90.61}, "sites": [["Ag", "1a", 0, 0, 0], ["Ti", "2i", 0.2127, 0.2809, 0.4934], ["Te", "2i", 0.1461, 0.4679, 0.24], ["Te", "2i", 0.3662, 0.0318, 0.7202]], "relaxed_in": "r²SCAN+rVV10", "starting_structure": "a calculated one from the Alexandria database"}, "values": {"plasma_frequency_eV": 1.07, "rms_fermi_velocity_1e5_m_per_s": 2.61, "resistivity_times_mean_free_path_1e-16_ohm_m2": 121, "lowest_plasma_frequency_eV": 0.81, "highest_plasma_frequency_eV": 1.29, "resistivity_times_mean_free_path_along_best_axis_1e-16_ohm_m2": 93.8, "resistivity_times_mean_free_path_along_worst_axis_1e-16_ohm_m2": 179}, "ground_state": {"method": "r²SCAN+rVV10", "program": "dft", "energy_above_hull_meV_per_atom": 47, "magnetic_order": "antiferromagnetic", "kind_of_order_is_decided_in_this_method": false}, "notes_on_the_results": {"notes": ["The plasma frequency is 1.29 eV at 11° from [111], 1.07 at 25° from [10−1] and 0.81 at 22° from [1−11], with a root mean square of 1.07. On their own k-mesh, these sums have 0.17 states per eV and atom at the Fermi level.", "The resistivity times λ is 93.8 × 10⁻¹⁶ Ω m² at 11° from [111], 118 at 9° from [10−1] and 179 at 17° from [1−10], with a harmonic mean of 121.", "In this method it has few carriers, whose number rests on a slight overlap of the bands, so these figures are only rough.", "The remaining notes are on the crystal's structure and ground state.", "The crystal's relaxation began in space group C2/m with 7 atoms in the primitive cell, and didn't keep that symmetry.", "The magnetic order is undecided, since the lowest states are too close to rank with confidence.", "The pattern of the opposed spins is in doubt, since the order that was lowest in rougher runs seems to lack a change of structure by which the ground state gained.", "Against the structure on which the magnetic orders were first compared, the lowest one's relaxation strains the crystal by up to 1.8% and shifts atoms by up to 0.13 Å."]}, "run_times": {"this_property": ["r²SCAN+rVV10 single point with band energies, 6 runs (14 atoms, 294 k-points, spin-polarised): from 92 s (bands at 112 k-points) to 2.2 min (bands at 365 k-points) on 16 vCPUs (AMD EPYC), summing to 11 min.", "BoltzTraP2, band interpolation and Boltzmann transport, 3 runs (14 atoms, 10 bands): from 3 s (112 irreducible k-points) to 5 s (868 irreducible k-points) on 4 vCPUs (Intel Xeon), summing to 11 s.", "Together these used 3.0 vCPU-hours."]}}